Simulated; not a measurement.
{"formula": "BaHfS3", "space_group": "Pnma", "property": "effective masses", "method": {"name": "r²SCAN without spin–orbit coupling or phonons, as the bare bands' conductivity masses, averaged over each edge's carriers at 300 K", "program": "The DFT code and BoltzTraP2 26.3.1", "known_error": "In our tests against HSE06 with spin–orbit coupling, r²SCAN's mean masses were 8% off for the electrons of 12 semiconductors and 13% off for the holes of nine, which were mostly too light."}, "notes": ["A carrier's mass is the harmonic mean over directions.", "The distance to the next band is the least at one k-point, among the states within 0.1 eV of the edge.", "The remaining notes are on the crystal's structure and ground state.", "A crystal with this formula and space group has been made, but this one began from another, predicted structure, and needn't have the same arrangement of atoms.", "The gap in r²SCAN is typically 20 to 30% too narrow, by our tests."], "structure": {"cell": {"a": 8.785, "b": 3.864, "c": 14.423}, "sites": [["Ba", "4c", 0.0638, 0.25, 0.1751], ["Hf", "4c", 0.3364, 0.25, 0.9418], ["S", "4c", 0.2185, 0.25, 0.7897], ["S", "4c", 0.3269, 0.25, 0.5049], ["S", "4c", 0.4793, 0.25, 0.1022]], "relaxed_in": "r²SCAN", "starting_structure": "a calculated one from the Materials Project"}, "values": {"electron_mass_mₑ": 0.58, "electron_masses_by_direction_mₑ": {"along b": 0.31, "along a": 0.91, "along c": 1.3}, "electron_density_of_states_mass_mₑ": 0.7, "effective_density_of_conduction_states_at_300_K_per_cm3": 1.5e+19, "conduction_bottom_at": "Γ", "distance_to_the_next_conduction_band_eV": 0.08, "hole_mass_mₑ": 0.75, "hole_masses_by_direction_mₑ": {"along a": 0.42, "along b": 0.88, "along c": 2.1}, "hole_density_of_states_mass_mₑ": 0.84, "effective_density_of_valence_states_at_300_K_per_cm3": 1.9e+19, "valence_top_at": "Γ", "distance_to_the_next_valence_band_eV": 0.0}, "ground_state": {"method": "r²SCAN", "program": "dft", "energy_above_hull_meV_per_atom": 0, "magnetic_order": "none"}, "run_times": {"this_property": ["r²SCAN single point with band energies, 6 runs (20 atoms, 20 k-points): from 12 s (bands at 36 k-points) to 39 s (bands at 320 k-points) on 16 vCPUs (AMD EPYC), summing to 2.7 min.", "BoltzTraP2, band interpolation and Boltzmann transport (20 atoms, 6 bands, 377 irreducible k-points): 12 s on 4 vCPUs (AMD EPYC).", "Together these used 44 vCPU-minutes."]}}